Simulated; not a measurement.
{"formula": "SrSO4", "space_group": "Pnma", "property": "relaxed structure and ground state", "method": {"name": "rVV10", "program": "VASP 6.6.1", "in_general": "The crystal is relaxed with density functional theory in VASP, a plane-wave PAW code, using rVV10, a nonlocal van der Waals functional, with spin. DFT starts from a learned potential's guess (PET-MAD or PET-OMat) where that lies near the starting structure, and from the starting structure too where the guess goes far. A few collinear magnetic orders are tried wherever a moment survives, and the relaxation keeps the starting symmetry unless such an order lowers it. All this is at 0 K, for perfectly ordered crystals, without zero-point energy, spin–orbit coupling or a Hubbard U. VASP gives the energies, forces and stresses, and our own optimiser moves the atoms and the cell, with the stress corrected for the finite cutoff."}, "values": {"volume_Å3_per_atom": 13.01, "density_g_per_cm3": 3.91, "formation_energy_eV_per_atom": -2.321, "band_gap_eV": 5.77, "least_direct_gap_eV": 5.84, "magnetic_order": "none"}, "structure": {"cell": {"a": 8.394, "b": 5.388, "c": 6.907}, "sites": [["Sr", "4c", 0.1828, 0.25, 0.1577], ["S", "4c", 0.0633, 0.25, 0.6843], ["O", "4c", 0.1975, 0.25, 0.5414], ["O", "4c", 0.405, 0.25, 0.9106], ["O", "8d", 0.0786, 0.0233, 0.8121]], "relaxed_in": "rVV10", "starting_structure": "a measured one from the Crystallography Open Database", "before_relaxation": {"space_group": "Pnma", "cell": {"a": 8.355, "b": 5.346, "c": 6.867}, "sites": [["Sr", "4c", 0.1839, 0.25, 0.1582], ["S", "4c", 0.062, 0.25, 0.685], ["O", "4c", 0.1929, 0.25, 0.5418], ["O", "4c", 0.4048, 0.25, 0.9077], ["O", "8d", 0.0778, 0.0256, 0.8107]]}}, "measured": ["Measured at an unlisted temperature: a = 8.355 Å, b = 5.346 Å and c = 6.867 Å (Jacobsen et al., The Canadian Mineralogist 36, 1053, 1998; COD 9004483). The relaxed volume is 1.9% larger. In the measured cell, the relaxed fractional coordinates put every atom within 0.04 Å of its measured place."], "notes_on_the_results": {"notes": ["Relaxed SrSO₄: space group Pnma, 24 atoms in the primitive cell, 13.01 Å³ per atom, 3.91 g/cm³", "Neighbours: Sr has 10 O at 2.53 to 2.98 Å [2 more O at 3.29 Å]. S has 4 O (1 at 1.48, 1 at 1.50 and 2 at 1.51 Å). O1 has 1 S at 1.50 Å and 3 Sr (1 at 2.65 and 2 at 2.98 Å). O2 has 1 S at 1.48 Å and 1 Sr at 2.53 Å. O3 has 1 S at 1.51 Å and 3 Sr (1 at 2.65, 1 at 2.71 and 1 at 2.82 Å).", "Formation energy: −2.321 eV per atom, from fcc Sr (space group Fm-3m), orthorhombic S₈ (space group Fddd) and O₂ molecules.", "Magnetism: no moments survive from a start with parallel spins.", "Band gap (rVV10): 5.77 eV, indirect, from a point near k = (0, 0, 0.3) to Γ. At their nearest, the two edges' k-points lie 0.27 Å⁻¹ apart. The least direct gap is 5.84 eV, at Γ. Here k is in the reciprocal axes of the conventional cell."]}, "run_times": {"this_calculation": ["VASP, rVV10 single point, 2 runs (24 atoms): 1.7 min (16 k-points, spin-polarised, light settings) and 2.4 min (72 k-points) on 32 vCPUs.", "The learned potential PET-OMat, finite-difference Hessian to precondition DFT's relaxation (24 atoms): 10 s on 4 vCPUs (AMD EPYC).", "VASP, rVV10 relaxation (24 atoms, 16 k-points, 3 steps): 3.4 min on 32 vCPUs (AMD EPYC).", "VASP, rVV10 single point with band energies (24 atoms, 36 k-points, bands at 94 k-points): 3.4 min on 32 vCPUs (Intel Xeon).", "Together these used 5.8 vCPU-hours."]}}